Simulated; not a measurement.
{"material": "amorphous Ti₈₅Nb₉Pb₆ oxide", "nominal_atomic_percent": {"Nb": 3.02, "O": 66.5, "Pb": 2.01, "Ti": 28.48}, "how_its_cells_were_made": "The learned potential PET-MAD-S 1.6 cooled 6 melts of about 100 atoms (starting temperature 2800 to 3400 K) at 62 to 74 K/ps, with its pressure corrected to DFT's, to 45% of their starting temperature, and then to 300 K in a few ps. VASP, in r²SCAN+rVV10 without spin, then relaxed each glass's atoms and volume at 0 K. Springs kept the hot anions from pairing. So fast a quench leaves more disorder than a real glass has, and the composition may really crystallise or unmix.", "cell": "Number 2 of 6. One cell's values scatter about the glass's.", "atoms_in_the_cell": {"Nb": 2, "O": 65, "Pb": 2, "Ti": 29}, "structure": {"method": "A learned potential's quench, last relaxed in r²SCAN+rVV10 by our DFT code.", "cubic_cell_side_angstrom": 10.517, "positions_angstrom": {"Nb": [[7.77, 10.32, 0.03], [5.49, 7.66, 4.44]], "O": [[2.52, 5.32, 3.47], [6.81, 0.72, 1.84], [5.91, 3.61, 0.21], [8.68, 8.89, 4.18], [0.37, 9.65, 5.36], [8.64, 9.65, 1.58], [9.82, 4.67, 10.5], [1.66, 3.94, 9.16], [4.86, 6.48, 8.49], [3.5, 9.59, 9.6], [4.69, 1.47, 0.34], [10.29, 4.15, 2.67], [7.88, 7.09, 8.09], [6.63, 2.47, 7.84], [1.34, 5.77, 1.0], [7.51, 3.34, 2.3], [6.26, 9.06, 0.14], [5.24, 3.78, 3.07], [8.13, 9.79, 6.44], [2.77, 2.67, 4.38], [3.66, 4.77, 0.89], [9.21, 3.95, 7.29], [9.06, 1.64, 6.55], [8.14, 9.22, 9.0], [10.3, 7.03, 3.11], [4.43, 3.57, 6.22], [5.6, 9.92, 7.77], [3.85, 8.52, 4.52], [6.84, 4.86, 6.72], [4.04, 7.19, 0.32], [6.46, 2.28, 5.08], [1.53, 2.61, 6.8], [9.7, 0.25, 10.13], [5.99, 9.74, 4.25], [4.65, 1.43, 3.01], [10.16, 6.14, 8.21], [8.81, 3.56, 4.81], [0.26, 9.72, 2.72], [4.35, 9.47, 1.95], [6.79, 8.06, 2.76], [1.56, 7.43, 5.42], [7.23, 1.5, 9.96], [3.27, 8.61, 7.29], [9.92, 7.26, 0.09], [4.58, 4.06, 8.72], [6.79, 5.97, 4.16], [0.26, 1.79, 4.67], [6.3, 7.72, 6.11], [0.29, 8.77, 8.08], [3.89, 1.7, 8.28], [2.04, 6.87, 9.14], [0.76, 4.73, 5.42], [4.77, 6.62, 2.75], [2.22, 7.9, 2.46], [6.27, 6.1, 0.79], [4.14, 0.81, 5.58], [10.04, 1.82, 1.8], [2.36, 10.51, 3.89], [9.01, 6.52, 5.5], [2.06, 0.15, 6.87], [8.29, 5.88, 2.27], [8.47, 0.92, 3.89], [4.35, 6.15, 5.42], [1.89, 0.57, 0.91], [2.79, 5.15, 7.06]], "Pb": [[1.95, 3.21, 2.24], [9.4, 2.55, 9.36]], "Ti": [[3.58, 10.51, 0.59], [0.82, 5.5, 9.61], [3.53, 7.76, 8.96], [9.5, 7.79, 8.99], [0.97, 8.42, 3.64], [2.95, 6.3, 1.99], [5.5, 2.42, 9.26], [9.33, 0.18, 5.38], [0.08, 0.23, 1.25], [5.56, 7.86, 1.26], [7.54, 2.92, 6.35], [4.71, 2.69, 4.6], [9.04, 2.81, 3.13], [5.84, 2.29, 1.76], [8.57, 5.75, 7.04], [10.0, 5.64, 1.56], [4.18, 10.23, 3.76], [1.97, 1.2, 5.2], [1.43, 8.88, 6.75], [10.4, 3.26, 5.92], [4.88, 5.27, 10.25], [3.95, 0.08, 7.32], [6.49, 5.2, 2.55], [7.53, 9.97, 3.13], [4.97, 5.28, 6.91], [2.29, 5.75, 5.31], [8.55, 7.08, 3.82], [7.04, 8.85, 7.43], [2.82, 3.43, 7.8]]}}, "density": {"method": "The volume that VASP's r²SCAN+rVV10 gave after the learned potential's quench.", "known_error": "It was 4% from the measured density (root mean square) in 45 oxide glasses and dense films.", "g_per_cm3": 4.32}, "thermal_conductivity": {"method": "Calculated by the harmonic theory of Allen and Feldman, in r²SCAN+rVV10 without spin, by our plane-wave PAW DFT code. That relaxed the cell's atoms again at its volume, to 0.003 eV/Å, and found its force constants by perturbation theory, at 500 eV and Γ. They were interpolated to 4×4×4 wavevectors, with the long-ranged forces of the Born charges. A mode's diffusivity sums its couplings to the others by the heat flux, and we gave that sum's delta function a Gaussian's standard deviation of 1.2 meV, which is four spacings of the lower half of the modes. The modes have Bose–Einstein statistics, and the structure is frozen at every temperature. Anharmonicity, the long free paths of sound waves, any electrons' heat and a film's interfaces are left out.", "known_error": "It usually reads low, and it failed its check on films. For about 55 bulk oxide glasses at room temperature, it gave a median 0.8 of the measured value, and 0.65 to 1.1 for eight in ten. About a quarter of those were measured as diffusivities, which we multiplied by our own heat capacities. For 19 oxide and nitride films the median was 0.8 too, but that range was 0.5 to 1.6, and it predicted the changes between one laboratory's films no better than assuming none. In–Zn and In–Ga–Zn oxides read 0.45 to 0.75, and no oxide of Hf or Zr could be checked. Other temperatures are nearly unchecked, and the cold values can be much lower still, as Si₃N₄'s was at 100 K.", "cautions": ["Some of these results are doubtful; see the notes after them."], "at_300_k_w_per_m_k": 1.12, "along_x_y_and_z_at_300_k_w_per_m_k": [1.17, 1.12, 1.07], "by_temperature_w_per_m_k": {"100 K": 0.499, "150 K": 0.737, "200 K": 0.909, "250 K": 1.03, "300 K": 1.12, "400 K": 1.23, "500 K": 1.3, "600 K": 1.33}, "notes_on_the_results": {"cautions": ["In this cell, some interpolated modes away from Γ are imaginary, and are left out."]}}, "dielectric_response": {"method": "Perturbation theory in r²SCAN+rVV10 by our DFT code, on a shifted 2×2×2 mesh, with the ions' part from the harmonic modes at Γ. One soft mode can dominate that part in a cell.", "known_error": "These weren't themselves checked against measurements. In 356 oxide cells both constants were a median 2% above those of a method in VASP, whose static constant erred by about 25% against measured oxides. That one was 1.6 to 1.8 times too high for five of nine films with much La or Zr, and only 0.4 to 0.6 of the four highest measured constants, those of Nb₂O₅, SrTa₂O₆, LaLuO₃ and a bismuth borate.", "electronic_dielectric_constant": 5.54, "static_dielectric_constant": 34.8, "mean_born_charges_e": {"Nb": 6.23, "O": -2.7, "Pb": 3.44, "Ti": 5.38}}, "run_times": ["r²SCAN+rVV10 relaxation, perturbation theory with a field and Allen–Feldman sums in our DFT code (98 atoms): 615 s on 16 vCPUs (AMD EPYC)."]}